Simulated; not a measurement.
{"formula": "ZrRhSi", "space_group": "P-62m", "property": "orbital make-up of the electronic states", "method": {"name": "r²SCAN, with Löwdin's projections of the states", "program": "our DFT code", "known_error": "In our tests on 61 crystals, our DFT code and VASP agreed within 0.05 eV on a centre and 1 point on a share nine times in ten, but another choice of orbitals often changes a share by 10 to 60% of itself, and typically moves a centre by 0.1 eV, or by 0.3 for an early metal's d and 0.7 for a metal's p."}, "notes": ["Our DFT code projects the states on free atoms' orbitals, made orthogonal by Löwdin's method, and our own script averages over energy, so counts and shares are approximate.", "A shell's centre is the mean energy of the middle 80% of its filled states, over all its element's atoms, and its marks are the means around their 10% and 90% points. Its count includes its share of the bonds, so a formally empty shell has one too.", "Energies are from the Fermi level, and states are counted down to −12 eV, or −17 for Zr 4d and Si 3p. A shell may have gaps between its marks, so its centre is a mean and needn't be a level. Weight in a distant band can pull a mark far out, and the centre too.", "Densities of states are of both spins, and are converged to about 5%, except beside narrow peaks and in dips. Those at the Fermi level are averaged over about 0.1 eV, so beside a steep edge they take in its tail.", "The rest of the states lies in shells that aren't named, such as most elements' outer s, or in no orbital, as between the atoms. Most metals' empty p shells aren't projected on, so their neighbours' counts and shares take in part of that weight."], "caution": "The crystal's structure or ground state is in some doubt; see the notes after the results.", "values": {"filled_shells": {"Zr 4d": {"electrons_per_atom": 3.1, "centre_eV": -2.7, "lower_mark_eV": -6.5, "upper_mark_eV": -0.5}, "Rh 4d": {"electrons_per_atom": 8.3, "centre_eV": -3.19, "lower_mark_eV": -5.2, "upper_mark_eV": -1.4}, "Si 3p": {"electrons_per_atom": 3.0, "centre_eV": -3.57, "lower_mark_eV": -5.6, "upper_mark_eV": -1.1}}, "states_at_the_fermi_level_per_eV_per_atom": 0.64, "mean_states_per_eV_per_atom_in_ranges_from_the_fermi_level": {"−1.5 to 0 eV": 0.53, "−0.3 to 0 eV": 0.5, "0 to 0.3 eV": 0.57, "0 to 1.5 eV": 0.6}, "shares_at_the_fermi_level_percent": {"Zr 4d": 44, "Rh 4d": 36, "Si 3p": 12, "the rest": 8}, "states_at_the_fermi_level_per_eV_per_atom_of_its_element": {"Zr 4d": 0.85, "Rh 4d": 0.69, "Si 3p": 0.22}}, "structure": {"cell": {"a": 6.491, "c": 3.934}, "sites": [["Zr", "3f", 0.4266, 0, 0], ["Rh", "3g", 0.7537, 0, 0.5], ["Si", "1a", 0, 0, 0], ["Si", "2d", "1/3", "2/3", 0.5]], "relaxed_in": "r²SCAN", "starting_structure": "a calculated one from the Alexandria database"}, "ground_state": {"method": "r²SCAN", "program": "our DFT code", "energy_above_hull_meV_per_atom": 38, "magnetic_order": "none"}, "notes_on_the_results": {"notes": ["Within 1.5 eV of the Fermi level the density of states, per eV and atom and averaged over about 0.1 eV, is highest (1.00) at +1.30 eV. Within 1.5 eV of the Fermi level it is lowest (0.33) at −0.35 eV.", "The remaining notes are on the crystal's structure and ground state.", "The crystal lies 38 meV per atom above another structure of this formula, one built by analogy with a form of ZrIrSi, in space group Pnma."]}, "run_times": {"this_property": ["Our DFT code, r²SCAN single point with density of states (9 atoms, 441 k-points, 2,448-point k-mesh for the density of states): 32 s on 16 vCPUs (Intel Xeon)."]}}